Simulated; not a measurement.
{"formula": "C12H26S2", "space_group": "P-1", "property": "Bader charges", "method": {"name": "r²SCAN+rVV10, with Bader's analysis of the density", "program": "our DFT code", "known_error": "In our tests on over 100 crystals, our DFT code's and VASP's mean charges of an element differed by 0.01 e in the median, and by about 0.3 e at most, in perchlorates, where our DFT code's match a calculation with all the electrons."}, "notes": ["Sites are numbered by element in the order of the structure's list, and are given only where an element's atoms differ by 0.05 e or more.", "A Bader charge is not an oxidation state: in a salt it's usually smaller, and in an alloy it also counts how the atoms share the space.", "Our own script averages the atoms' charges, and gives any maximum of the density on a bond between two like atoms of a non-metal or metalloid to those atoms.", "The remaining notes are on the crystal's structure and ground state.", "In a crystal of molecules, the gap in r²SCAN+rVV10 was typically 35 to 45% narrower than by G₀W₀ in our tests."], "structure": {"cell": {"a": 3.969, "b": 5.205, "c": 15.419, "alpha": 85.18, "beta": 87.43, "gamma": 87.89}, "sites": [["C", "2i", 0.0358, 0.4442, 0.2156], ["C", "2i", 0.0713, 0.3038, 0.7456], ["C", "2i", 0.1743, 0.4918, 0.1224], ["C", "2i", 0.2143, 0.3427, 0.6523], ["C", "2i", 0.3092, 0.09, 0.6129], ["C", "2i", 0.4538, 0.1265, 0.5197], ["H", "2i", 0.0177, 0.4191, 0.9203], ["H", "2i", 0.029, 0.452, 0.6118], ["H", "2i", 0.1464, 0.8209, 0.2522], ["H", "2i", 0.1782, 0.6837, 0.7827], ["H", "2i", 0.0689, 0.0705, 0.0805], ["H", "2i", 0.0866, 0.9704, 0.6149], ["H", "2i", 0.2283, 0.3414, 0.2553], ["H", "2i", 0.2586, 0.198, 0.7864], ["H", "2i", 0.2704, 0.2373, 0.479], ["H", "2i", 0.3836, 0.6235, 0.1186], ["H", "2i", 0.4361, 0.4631, 0.6501], ["H", "2i", 0.3227, 0.7549, 0.4823], ["H", "2i", 0.4931, -0.0198, 0.6538], ["S", "2i", 0.3527, 0.206, 0.0747]], "relaxed_in": "r²SCAN+rVV10", "starting_structure": "a measured one from the Crystallography Open Database"}, "values": {"mean_charges_e": {"C": 0.01, "H": 0.0, "S": -0.03}, "charges_of_unlike_sites_e": {"C1": 0.03, "C2": 0.02, "C3": -0.09, "C4": 0.03, "C5": 0.03, "C6": 0.03, "H1": 0.05, "H2": -0.02, "H3": 0.0, "H4": 0.01, "H5": -0.02, "H6": -0.01, "H7": -0.01, "H8": 0.0, "H9": -0.02, "H10": 0.05, "H11": -0.01, "H12": -0.01, "H13": -0.02}, "mean_basin_volumes_Å3": {"C": 8.1, "H": 6.4, "S": 26.6}}, "ground_state": {"method": "r²SCAN+rVV10", "program": "our DFT code", "energy_above_hull_meV_per_atom": 40, "magnetic_order": "none"}, "notes_on_the_results": {"notes": ["The remaining notes are on the crystal's structure and ground state.", "Its volume ends 11% smaller than in the measured structure from which it began. The calculation leaves out thermal and zero-point expansion."]}, "run_times": {"this_property": ["Our DFT code, r²SCAN+rVV10 single point with Bader charges (40 atoms, 120 k-points): 16 s on 16 vCPUs (AMD EPYC)."]}}